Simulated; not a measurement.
{"formula": "La8Rh2C", "space_group": "C2/m", "property": "plasma frequency and Fermi velocity", "method": {"name": "r²SCAN", "program": "The DFT code and BoltzTraP2 26.3.1", "known_error": "In our tests on 28 metals, its plasma frequencies missed the measured ones by 13% in the median and were mostly too high, most of all in the magnets Fe and FeSn, at 1.7 and 2.6 times the measured."}, "notes": ["BoltzTraP2 interpolated the bands from 10473 irreducible k-points. The sums over the Fermi surface are at 300 K, without spin–orbit coupling. The plasma frequency is Drude's, unscreened. All electrons are taken to have one mean free path λ, which isn't calculated. Correlations that make electrons heavier are left out.", "These are the figures of the magnetic order that is given, and can change much with that order."], "caution": "The crystal's structure or ground state is in some doubt; see the notes after the results.", "values": {"plasma_frequency_eV": 1.91, "rms_fermi_velocity_1e5_m_per_s": 2.2, "resistivity_times_mean_free_path_1e-16_ohm_m2": 32.0, "lowest_plasma_frequency_eV": 1.51, "highest_plasma_frequency_eV": 2.31, "resistivity_times_mean_free_path_along_best_axis_1e-16_ohm_m2": 23.2, "resistivity_times_mean_free_path_along_worst_axis_1e-16_ohm_m2": 47.8, "spin_polarisation_of_current_percent": 37}, "structure": {"cell": {"a": 19.521, "b": 3.873, "c": 9.029, "beta": 92.18}, "sites": [["La", "4i", 0.1004, 0, 0.5337], ["La", "4i", 0.1342, 0, 0.9664], ["La", "4i", 0.2736, 0, 0.6712], ["La", "4i", 0.4852, 0, 0.8035], ["Rh", "4i", 0.3403, 0, 0.2786], ["C", "2a", 0, 0, 0]], "relaxed_in": "r²SCAN", "starting_structure": "a calculated one from the Alexandria database"}, "ground_state": {"method": "r²SCAN", "program": "dft", "energy_above_hull_meV_per_atom": 57, "magnetic_order": "ferrimagnetic"}, "notes_on_the_results": {"notes": ["The plasma frequency is 2.31 eV along b, 1.83 at 28° from [10−1] and 1.51 at 13° from [101], with a root mean square of 1.91.", "The resistivity times λ is 23.2 × 10⁻¹⁶ Ω m² along b, 33.8 at 27° from [10−1] and 47.8 at 14° from [101], with a harmonic mean of 32.0.", "The mean plasma frequency is 1.58 eV for the majority spin and 1.07 eV for the minority spin, which add in squares. In these sums the two spins have 0.59 and 0.30 states per eV and atom, with root-mean-square velocities of 2.24 and 2.12 × 10⁵ m/s. With one relaxation time, the current's spin polarisation is 37%, in favour of the majority spin.", "The remaining notes are on the crystal's structure and ground state.", "DFT often gives a metal weak moments that the real one lacks, so this one's may not be real."]}, "run_times": {"this_property": ["r²SCAN single point with band energies, 30 runs (11 atoms, 270 k-points, spin-polarised): from 70 s (bands at 69 k-points) to 7.0 min (bands at 698 k-points) on 16 vCPUs, summing to 61 min.", "BoltzTraP2, band interpolation and Boltzmann transport, 4 runs (11 atoms): from 4 s (17 bands, 69 irreducible k-points) to 13 s (18 bands, 1,278 irreducible k-points) on 4 vCPUs (AMD EPYC), summing to 27 s.", "BoltzTraP2, band interpolation and Boltzmann transport, 2 runs (11 atoms, 18 bands): 36 s (3,597 irreducible k-points) and 5.1 min (10,473 irreducible k-points) on 32 vCPUs (Intel Xeon).", "Together these used 19 vCPU-hours."]}}